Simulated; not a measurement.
{"material": "amorphous Si₀.₉La₀.₁O₁.₁₉N₀.₅₁ on 4H-SiC", "family": "amorphous insulators on GaN and silicon carbide", "design": {"channel": "4H-SiC", "host": "Si", "guest": "La", "share": 0.1, "nitrogen": 0.3}, "what": "one cell of amorphous Si₀.₉La₀.₁O₁.₁₉N₀.₅₁", "formula": "La4N22O51Si39", "method": "Quenched from the melt with the learned potential PET-MAD, which also gave the vibrations, and relaxed with its cell in r²SCAN (our DFT code). The gap with vibrations is from one snapshot, so its difference from the gap at rest is noisy. A gap is at Γ. It passes over one filled level for every 20 anions, and up to as many empty ones that are spread over fewer than ten atoms. The optical permittivity is from r²SCAN in VASP.", "check_against_measurements": {"summary": "Barriers for holes were compared with 18 photoemission values from three groups, mostly of simple oxides on GaN. A change of insulator within one group's values was 0.63 eV off, against 1.03 eV for predicting no change, but among the metal oxides alone it was hardly better than predicting no change. Barriers for electrons failed the same check (1.6 eV off, no better than no change), and oxynitrides, the interface's own dipole and the other properties are unchecked.", "properties": {"barrier for holes": {"bar": "missed, with an error in a change of 0.63 eV, where 0.5 was allowed and predicting no change gives 1.03", "least_change_taken_as_resolved": "0.65 eV"}}, "failed": {"barrier for electrons": "an error in a change of 1.63 eV, against a bar of 0.50 and 1.60 for predicting no change"}}, "known_limit": "Against 12 measured cases on GaN and SiC, ten of this method's conduction edges were within about 0.8 eV, as often high as low. MgO's was about 3 eV too low, and that of an oxide of Al and Ti 1.5 eV too high. So a change in the barrier for electrons between insulators was no better than predicting none.", "caveats": ["By our own rule, a cell is partly crystallised if its cations' strongest Bragg peak is over half a perfect crystal's. Glassy ones have 0.15 to 0.4 of it, and some lie between.", "The hybrid's gaps of these glasses can miss those of real films by about 2 eV either way. Silica's is 9.9 eV against a measured 8.9 (Afanas'ev and Stesmans, 2000), and MgO's barriers on GaN are 2.3 eV for holes and 0.1 for electrons, against a measured 1.2 and 2.8 (Supardan and colleagues, 2019)."], "quench_ps": 13.8, "partly_crystallised": false, "density_g_cm3": 2.764, "optical_permittivity_zz": 2.662, "gap_ev": {"r2scan": 4.188, "hse06": 5.276, "dielectric_dependent_pbe0": 7.134, "dielectric_dependent_pbe0_with_vibrations": 6.823}, "cations": {"La": {"anions_around": 6.5, "median_bond_angstrom": 2.641}, "Si": {"anions_around": 3.974, "median_bond_angstrom": 1.653}}, "largest_force_left_ev_angstrom": 0.055, "structure_from_learned_potential": {"lattice_angstrom": [[11.856, 0.0, 0.0], [0.0, 11.856, 0.0], [0.0, 0.0, 11.856]], "sites_fractional": [["O", 0.0491, 0.9124, 0.7568], ["Si", 0.1125, 0.9429, 0.1776], ["O", 0.8025, 0.1715, 0.542], ["Si", 0.9261, 0.3651, 0.6959], ["Si", 0.9692, 0.9925, 0.4034], ["O", 0.2132, 0.2355, 0.5151], ["O", 0.7926, 0.3248, 0.6969], ["Si", 0.716, 0.2548, 0.6083], ["La", 0.2555, 0.8077, 0.9806], ["O", 0.2875, 0.414, 0.6326], ["O", 0.964, 0.7146, 0.7075], ["O", 0.9088, 0.6614, 0.5113], ["N", 0.2689, 0.6952, 0.5592], ["O", 0.6539, 0.7928, 0.1237], ["Si", 0.5077, 0.001, 0.9393], ["N", 0.8197, 0.4124, 0.9767], ["O", 0.9159, 0.144, 0.188], ["Si", 0.803, 0.0985, 0.2501], ["O", 0.8948, 0.6675, 0.103], ["N", 0.9997, 0.2784, 0.6017], ["O", 0.2198, 0.004, 0.864], ["Si", 0.3828, 0.5113, 0.357], ["O", 0.3803, 0.8195, 0.1991], ["Si", 0.8845, 0.7461, 0.9899], ["O", 0.251, 0.8523, 0.3751], ["O", 0.9796, 0.3394, 0.8196], ["Si", 0.5429, 0.3983, 0.5051], ["La", 0.1197, 0.5457, 0.59], ["O", 0.2904, 0.4357, 0.423], ["Si", 0.2403, 0.7254, 0.4259], ["O", 0.0821, 0.3691, 0.244], ["La", 0.2989, 0.1317, 0.9762], ["Si", 0.1248, 0.356, 0.1171], ["O", 0.1434, 0.1007, 0.6759], ["N", 0.5225, 0.5088, 0.4116], ["Si", 0.9389, 0.345, 0.9499], ["O", 0.2416, 0.9964, 0.202], ["O", 0.4004, 0.4481, 0.2356], ["N", 0.6027, 0.1974, 0.6764], ["O", 0.4103, 0.7497, 0.7137], ["Si", 0.1005, 0.1771, 0.5725], ["O", 0.6739, 0.4094, 0.2785], ["Si", 0.9198, 0.2231, 0.4913], ["O", 0.5783, 0.3398, 0.8663], ["Si", 0.4885, 0.9878, 0.4613], ["O", 0.4387, 0.0746, 0.5569], ["Si", 0.6961, 0.6597, 0.8019], ["Si", 0.7624, 0.5276, 0.941], ["O", 0.4842, 0.866, 0.5179], ["O", 0.1041, 0.6941, 0.4169], ["N", 0.326, 0.6422, 0.3388], ["N", 0.7152, 0.9962, 0.1977], ["Si", 0.6164, 0.5336, 0.2912], ["Si", 0.3941, 0.6851, 0.2182], ["O", 0.0603, 0.0208, 0.0731], ["N", 0.8855, 0.3219, 0.3862], ["N", 0.5302, 0.6417, 0.2331], ["O", 0.9419, 0.209, 0.9849], ["N", 0.41, 0.2583, 0.7293], ["Si", 0.1666, 0.981, 0.739], ["Si", 0.4055, 0.4022, 0.7056], ["O", 0.4112, 0.4774, 0.8187], ["O", 0.9196, 0.7383, 0.3052], ["N", 0.8034, 0.6613, 0.9039], ["N", 0.0166, 0.1142, 0.4694], ["O", 0.428, 0.7402, 0.9362], ["Si", 0.2748, 0.7702, 0.6789], ["O", 0.1273, 0.2174, 0.0996], ["O", 0.1337, 0.8192, 0.1332], ["Si", 0.3612, 0.4791, 0.1083], ["Si", 0.9893, 0.417, 0.3367], ["Si", 0.4722, 0.1942, 0.6085], ["N", 0.7302, 0.6192, 0.2655], ["O", 0.2525, 0.3983, 0.0841], ["N", 0.9372, 0.5009, 0.6672], ["O", 0.6302, 0.9632, 0.9854], ["O", 0.0043, 0.7685, 0.9239], ["N", 0.6703, 0.335, 0.4913], ["Si", 0.7393, 0.3188, 0.3598], ["Si", 0.7096, 0.9108, 0.0825], ["Si", 0.7014, 0.9493, 0.345], ["Si", 0.9763, 0.7457, 0.4284], ["O", 0.4137, 0.9958, 0.3451], ["N", 0.632, 0.5499, 0.8831], ["O", 0.0422, 0.4047, 0.0222], ["Si", 0.3031, 0.3351, 0.5139], ["O", 0.4651, 0.4529, 0.0251], ["N", 0.4941, 0.1377, 0.9093], ["N", 0.6587, 0.8161, 0.3606], ["O", 0.2535, 0.9073, 0.6624], ["O", 0.8283, 0.8685, 0.0223], ["O", 0.9794, 0.8745, 0.4748], ["N", 0.7377, 0.6452, 0.6673], ["Si", 0.0501, 0.7776, 0.7914], ["Si", 0.5228, 0.4596, 0.9], ["La", 0.5656, 0.71, 0.5513], ["Si", 0.0056, 0.1454, 0.0859], ["N", 0.8329, 0.0155, 0.367], ["O", 0.4798, 0.929, 0.825], ["O", 0.0616, 0.4576, 0.4404], ["O", 0.0418, 0.9669, 0.2895], ["N", 0.4405, 0.2924, 0.5031], ["N", 0.1861, 0.7305, 0.7874], ["O", 0.9276, 0.5145, 0.2641], ["Si", 0.4795, 0.7929, 0.8252], ["Si", 0.533, 0.2249, 0.8081], ["O", 0.3978, 0.9787, 0.0218], ["O", 0.3324, 0.615, 0.1118], ["Si", 0.8761, 0.6254, 0.6435], ["Si", 0.6441, 0.7353, 0.2466], ["Si", 0.8696, 0.6325, 0.2336], ["Si", 0.3239, 0.9188, 0.2807], ["O", 0.7236, 0.2041, 0.2872], ["O", 0.5124, 0.4554, 0.63], ["O", 0.6083, 0.7629, 0.7911], ["O", 0.6143, 0.0269, 0.4223]]}, "structure_after_r2scan": {"lattice_angstrom": [[11.689, -0.024, 0.226], [-0.024, 12.014, 0.006], [0.226, 0.006, 11.877]], "sites_fractional": [["O", 0.0467, 0.9034, 0.7449], ["Si", 0.1148, 0.9458, 0.1786], ["O", 0.8005, 0.175, 0.5354], ["Si", 0.9224, 0.363, 0.6942], ["Si", 0.9648, 0.9935, 0.4045], ["O", 0.213, 0.2342, 0.5139], ["O", 0.7881, 0.3202, 0.6973], ["Si", 0.7139, 0.257, 0.6045], ["La", 0.2435, 0.8135, 0.9736], ["O", 0.2805, 0.4075, 0.6401], ["O", 0.9675, 0.703, 0.7046], ["O", 0.8981, 0.6647, 0.5115], ["N", 0.2899, 0.6891, 0.5581], ["O", 0.6535, 0.7957, 0.1277], ["Si", 0.5054, 0.0026, 0.9393], ["N", 0.8176, 0.408, 0.9785], ["O", 0.9187, 0.1465, 0.1885], ["Si", 0.8022, 0.1001, 0.2512], ["O", 0.8994, 0.6738, 0.1054], ["N", 0.9984, 0.2761, 0.5997], ["O", 0.2142, 0.9978, 0.8525], ["Si", 0.3812, 0.5119, 0.3586], ["O", 0.3863, 0.8176, 0.2018], ["Si", 0.8837, 0.7452, 0.9902], ["O", 0.2524, 0.849, 0.3797], ["O", 0.9788, 0.3406, 0.8163], ["Si", 0.5408, 0.3996, 0.5064], ["La", 0.1201, 0.5483, 0.5943], ["O", 0.2896, 0.4387, 0.4324], ["Si", 0.2469, 0.7242, 0.4312], ["O", 0.0876, 0.3729, 0.2431], ["La", 0.2936, 0.1356, 0.9536], ["Si", 0.1266, 0.3582, 0.1141], ["O", 0.1406, 0.0921, 0.6671], ["N", 0.5213, 0.5076, 0.4119], ["Si", 0.9396, 0.3426, 0.949], ["O", 0.2441, 0.9917, 0.2075], ["O", 0.397, 0.4467, 0.238], ["N", 0.5985, 0.1961, 0.6703], ["O", 0.4211, 0.752, 0.7164], ["Si", 0.0976, 0.1731, 0.5696], ["O", 0.6814, 0.4139, 0.2782], ["Si", 0.9216, 0.226, 0.4868], ["O", 0.5775, 0.338, 0.8585], ["Si", 0.4822, 0.9887, 0.4635], ["O", 0.4294, 0.0767, 0.5574], ["Si", 0.6951, 0.6602, 0.8103], ["Si", 0.7634, 0.5219, 0.9399], ["O", 0.4777, 0.8687, 0.5205], ["O", 0.1066, 0.6993, 0.44], ["N", 0.3238, 0.64, 0.337], ["N", 0.7166, 0.9976, 0.1977], ["Si", 0.6211, 0.5354, 0.2937], ["Si", 0.397, 0.6838, 0.2165], ["O", 0.0697, 0.0255, 0.0734], ["N", 0.8901, 0.3252, 0.3842], ["N", 0.5344, 0.6397, 0.2343], ["O", 0.9484, 0.2076, 0.9827], ["N", 0.4038, 0.255, 0.7343], ["Si", 0.1656, 0.9739, 0.7284], ["Si", 0.3993, 0.3975, 0.711], ["O", 0.4058, 0.4705, 0.8249], ["O", 0.933, 0.7372, 0.3075], ["N", 0.8043, 0.6561, 0.9095], ["N", 0.0153, 0.1142, 0.4665], ["O", 0.4182, 0.7461, 0.938], ["Si", 0.2852, 0.7675, 0.6754], ["O", 0.1316, 0.2214, 0.0973], ["O", 0.1288, 0.8232, 0.1324], ["Si", 0.3642, 0.4792, 0.1106], ["Si", 0.9937, 0.4231, 0.3372], ["Si", 0.4662, 0.1938, 0.6084], ["N", 0.7353, 0.6239, 0.2712], ["O", 0.2543, 0.4041, 0.0791], ["N", 0.9297, 0.4971, 0.6618], ["O", 0.6244, 0.9638, 0.9916], ["O", 0.0051, 0.7672, 0.9187], ["N", 0.6714, 0.3401, 0.491], ["Si", 0.7429, 0.3221, 0.3585], ["Si", 0.7078, 0.9126, 0.0831], ["Si", 0.6986, 0.9501, 0.3449], ["Si", 0.976, 0.7481, 0.4343], ["O", 0.4132, 0.9947, 0.3462], ["N", 0.6327, 0.545, 0.8833], ["O", 0.0429, 0.4017, 0.0199], ["Si", 0.3004, 0.3352, 0.5173], ["O", 0.4712, 0.4484, 0.0277], ["N", 0.4971, 0.1366, 0.9063], ["N", 0.6561, 0.8181, 0.3612], ["O", 0.2585, 0.9014, 0.6538], ["O", 0.8267, 0.8676, 0.0173], ["O", 0.9729, 0.877, 0.4761], ["N", 0.7312, 0.648, 0.6731], ["Si", 0.0506, 0.7723, 0.7844], ["Si", 0.5224, 0.4547, 0.8987], ["La", 0.5647, 0.7146, 0.5444], ["Si", 0.0109, 0.1476, 0.0848], ["N", 0.8295, 0.0168, 0.3667], ["O", 0.4829, 0.9307, 0.8251], ["O", 0.0626, 0.4664, 0.4399], ["O", 0.039, 0.9688, 0.2894], ["N", 0.439, 0.2931, 0.5059], ["N", 0.188, 0.7274, 0.7796], ["O", 0.9335, 0.518, 0.2629], ["Si", 0.4824, 0.7966, 0.8302], ["Si", 0.5325, 0.2234, 0.8042], ["O", 0.3856, 0.9852, 0.015], ["O", 0.3388, 0.6133, 0.1126], ["Si", 0.8699, 0.6219, 0.6429], ["Si", 0.6462, 0.7359, 0.2488], ["Si", 0.8775, 0.6361, 0.2366], ["Si", 0.3261, 0.9155, 0.2828], ["O", 0.7251, 0.2073, 0.2894], ["O", 0.5075, 0.4519, 0.6329], ["O", 0.6162, 0.7683, 0.8179], ["O", 0.6109, 0.027, 0.4245]]}, "run_times": ["r²SCAN and HSE06 on the channel's crystal in our DFT code (8 atoms): 8 s on 16 vCPUs (Intel Xeon).", "melt, quench and vibrations of the glass with PET-MAD, 6 runs (116 atoms): 2,713 to 3,152 s each on 4 vCPUs (AMD EPYC).", "r²SCAN relaxation of the glass in our DFT code, 6 runs (116 atoms): 167 to 418 s each on 16 vCPUs (AMD EPYC, Intel Xeon).", "levels of the glass in our DFT code, once with HSE06 and twice with dielectric-dependent PBE0, 6 runs (116 atoms): 195 to 285 s each on 16 vCPUs (AMD EPYC).", "melt and quench of the insulator on the channel with PET-MAD, 10 runs (289 atoms): 888 to 1,805 s each on 16 vCPUs (AMD EPYC, Intel Xeon).", "r²SCAN relaxation of the stack in our DFT code, 10 runs (385 atoms): 167 to 795 s each on 16 vCPUs (AMD EPYC, Intel Xeon)."]}